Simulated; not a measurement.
{"series": "Ir(CO)3* → Ir(CO)2* + CO*, on the clean faces of conductors", "what_changes": "the face", "about": "These values are gathered from the members' own records, and the series may have further members that aren't given here. A pair of members is compared in the methods that have both. The methods disagree on it if two put it in opposite orders, each by more than any stated margin, and it's otherwise too close to tell if one is within that margin. Signs are counted likewise. A percentage is null where the mean size is within the margin. Agreement between methods doesn't show that they're right.", "quantities": [{"quantity": "the reaction's energy, in eV", "methods_and_checks": ["Plane-wave PAW DFT. rev-vdW-DF2 made the structures and vibrations, from starts that learned potentials proposed, and r²SCAN+rVV10, optB88-vdW and RPBE are single points on those structures. optB88-vdW is close kin to rev-vdW-DF2, so their agreement shows little, and RPBE has no dispersion, so it binds large fragments too weakly. A star marks what is adsorbed. Each fragment is alone in its cell on a clean face, where a film that grows is crowded and rough. Energies are electronic, with no zero-point energy unless they say so. Against 9 binding energies of H, O and small molecules on Ru, Rh and Ir, derived from measurements, the mean absolute error was 0.33 eV (29% of the mean size) in rev-vdW-DF2, 0.49 (43%) in r²SCAN+rVV10, 0.33 (29%) in optB88-vdW and 0.29 (25%) in RPBE. In rev-vdW-DF2, all of them were too strong. RPBE's error is mostly that of NH₃ and two alkanes, which it binds too weakly or not at all. In rev-vdW-DF2, 7 differences between them of over 0.2 eV (0.61 on average) were 25% off, and 100% had the right sign. So rev-vdW-DF2 missed our pass mark (0.2 eV and 25%, with differences under 50% off and 85% right in sign). Trends between faces are barely tested. No measured case had a halogen, a precursor or a large ligand, or was on Mo or a compound. In all 26 whole reactions that were checked against tabulated enthalpies (of metal halides, carbonyls and RuO₄), all four methods put the way from the gaseous precursor to the film too far uphill, by a mean 1.6 to 1.9 eV a molecule (47% to 57% of the mean size). Their spread doesn't show this error, and how it's shared among the steps is unknown."], "members": [{"member": "Ir(100)", "rev-vdW-DF2": -0.24, "r²SCAN+rVV10": -0.27, "optB88-vdW": -0.3, "RPBE": -0.46}, {"member": "Ir(111)", "rev-vdW-DF2": -0.28, "r²SCAN+rVV10": -0.33, "optB88-vdW": -0.31, "RPBE": -0.39}, {"member": "Ir(211)", "rev-vdW-DF2": -0.67, "r²SCAN+rVV10": -0.73, "optB88-vdW": -0.7, "RPBE": -0.87}, {"member": "IrAl(110)", "r²SCAN+rVV10": -0.62, "optB88-vdW": -0.56, "RPBE": -0.68}, {"member": "IrSi(011)", "rev-vdW-DF2": -0.39, "r²SCAN+rVV10": -0.32, "RPBE": -0.53}]}, {"quantity": "the barrier, as the rise from the reactants to the highest of them, the top and the products, in eV", "methods_and_checks": ["Plane-wave PAW DFT. rev-vdW-DF2 made the structures and vibrations, from starts that learned potentials proposed, and r²SCAN+rVV10, optB88-vdW and RPBE are single points on those structures. optB88-vdW is close kin to rev-vdW-DF2, so their agreement shows little, and RPBE has no dispersion, so it binds large fragments too weakly. A star marks what is adsorbed. Each fragment is alone in its cell on a clean face, where a film that grows is crowded and rough. Energies are electronic, with no zero-point energy unless they say so. Against 15 barriers of small molecules on Ru, Rh, Ir and NiAl, derived from measurements (three are those of functionals that match molecular beams, one of them RPBE), the mean absolute error was 0.41 eV (46% of the mean size) in rev-vdW-DF2, 0.50 (55%) in r²SCAN+rVV10, 0.35 (39%) in optB88-vdW and 0.16 (18%) in RPBE. On average rev-vdW-DF2 put the 7 from the gas 0.56 eV (77%) too low, the 5 splittings on the surface 0.29 eV (31%) too low and the 3 recombinations 0.28 eV (22%) too high. In rev-vdW-DF2, 29 differences between them of over 0.2 eV (0.87 on average) were 58% off, and 86% had the right sign. So rev-vdW-DF2 missed our pass mark (0.2 eV and 25%, with differences under 50% off and 85% right in sign). RPBE met it. Trends between faces are barely tested. No measured case had a halogen, a precursor or a large ligand, or was on Mo or a silicide. In all 26 whole reactions that were checked against tabulated enthalpies (of metal halides, carbonyls and RuO₄), all four methods put the way from the gaseous precursor to the film too far uphill, by a mean 1.6 to 1.9 eV a molecule (47% to 57% of the mean size). Their spread doesn't show this error, and how it's shared among the steps is unknown."], "members": [{"member": "Ir(100)", "rev-vdW-DF2": 0.15, "r²SCAN+rVV10": 0.14, "optB88-vdW": 0.1, "RPBE": 0.02}, {"member": "Ir(111)", "rev-vdW-DF2": 0.08, "r²SCAN+rVV10": 0.08, "optB88-vdW": 0.05, "RPBE": 0.05}, {"member": "Ir(211)", "rev-vdW-DF2": 0.08, "r²SCAN+rVV10": 0.09, "optB88-vdW": 0.07, "RPBE": 0.04}, {"member": "IrAl(110)", "rev-vdW-DF2": 0.12, "r²SCAN+rVV10": 0.09, "optB88-vdW": 0.11, "RPBE": 0.1}, {"member": "IrSi(011)", "r²SCAN+rVV10": 0.66, "optB88-vdW": 0.45, "RPBE": 0.5}]}]}